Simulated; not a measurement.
{"formula": "CoRhSn4", "space_group": "I4/mcm", "property": "orbital make-up of the electronic states", "method": {"name": "r²SCAN, with Löwdin's projections of the states", "program": "our DFT code", "known_error": "In our tests on 61 crystals, our DFT code and VASP agreed within 0.05 eV on a centre and 1 point on a share nine times in ten, but another choice of orbitals often changes a share by 10 to 60% of itself, and typically moves a centre by 0.1 eV, or by 0.3 for an early metal's d and 0.7 for a metal's p."}, "notes": ["Our DFT code projects the states on free atoms' orbitals, made orthogonal by Löwdin's method, and our own script averages over energy, so counts and shares are approximate.", "A shell's centre is the mean energy of the middle 80% of its filled states, over all its element's atoms, and its marks are the means around their 10% and 90% points. Its count includes its share of the bonds, so a formally empty shell has one too.", "Energies are from the Fermi level, and states are counted down to −12 eV, or −17 for Sn 5s and Sn 5p. A shell may have gaps between its marks, so its centre is a mean and needn't be a level. Weight in a distant band can pull a mark far out, and the centre too.", "Densities of states are of both spins, and are converged to about 5%, except beside narrow peaks and in dips. Those at the Fermi level are averaged over about 0.1 eV, so beside a steep edge they take in its tail.", "The rest of the states lies in shells that aren't named, such as most elements' outer s, or in no orbital, as between the atoms. Most metals' empty p shells aren't projected on, so their neighbours' counts and shares take in part of that weight.", "These states are calculated without spin–orbit coupling, which would split Sn 5p.", "The remaining notes are on the crystal's structure and ground state.", "r²SCAN puts the magnetic metals Cr, Fe and Co too low in energy beside many of their compounds, so one that has been made can seem unstable, most of all where that element is among its competing phases. r²SCAN puts grey tin, the reference for Sn, about 0.1 eV per atom too far below white tin, the metal (against the real difference in Mehl et al., arXiv:2010.07168). So a metal's formation energy can be about 0.1 eV too high for each Sn atom, as our fit to measured intermetallics also finds, with a wide scatter. That changes its energy above the hull only where elemental Sn is a competing phase.", "r²SCAN can give a metal moments that are too large, or that the real one lacks, and can choose the wrong order."], "values": {"filled_shells": {"Co 3d": {"electrons_per_atom": 7.9, "centre_eV": -2.21, "lower_mark_eV": -3.9, "upper_mark_eV": -1.0}, "Rh 4d": {"electrons_per_atom": 8.5, "centre_eV": -3.19, "lower_mark_eV": -5.3, "upper_mark_eV": -1.5}, "Sn 5s": {"electrons_per_atom": 1.4, "centre_eV": -7.69, "lower_mark_eV": -10.8, "upper_mark_eV": -2.7}, "Sn 5p": {"electrons_per_atom": 2.6, "centre_eV": -3.97, "lower_mark_eV": -8.8, "upper_mark_eV": -1.1}}, "states_at_the_fermi_level_per_eV_per_atom": 0.36, "mean_states_per_eV_per_atom_in_ranges_from_the_fermi_level": {"−1.5 to 0 eV": 0.61, "−0.3 to 0 eV": 0.23, "0 to 0.3 eV": 0.44, "0 to 1.5 eV": 0.52}, "shares_at_the_fermi_level_percent": {"Sn 5p": 32, "Co 3d": 30, "Rh 4d": 18, "Sn 5s": 14, "the rest": 5}, "states_at_the_fermi_level_per_eV_per_atom_of_its_element": {"Co 3d": 0.66, "Rh 4d": 0.39, "Sn 5s": 0.076, "Sn 5p": 0.18}}, "structure": {"cell": {"a": 6.424, "c": 11.488}, "sites": [["Co", "4c", 0, 0, 0], ["Rh", "4a", 0, 0, 0.25], ["Sn", "16l", 0.1628, 0.6628, 0.1293]], "relaxed_in": "r²SCAN", "starting_structure": "a calculated one from the Alexandria database"}, "ground_state": {"method": "r²SCAN", "program": "our DFT code", "energy_above_hull_meV_per_atom": 117, "magnetic_order": "antiferromagnetic"}, "notes_on_the_results": {"notes": ["Within 1.5 eV of the Fermi level the density of states, per eV and atom and averaged over about 0.1 eV, is highest (1.26) at −1.35 eV. Within 1.5 eV of the Fermi level it is lowest (0.20) at −0.20 eV."]}, "run_times": {"this_property": ["Our DFT code, r²SCAN single point with density of states (12 atoms, 7×7×7 k-mesh, 12×12×12 k-mesh for the density of states, spin-polarised): 48 s on 16 vCPUs (AMD EPYC)."]}}